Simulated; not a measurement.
{"formula": "YMnAu4", "space_group": "P4/mmm", "property": "magnetocrystalline anisotropy and orbital moments", "method": {"name": "r²SCAN with spin–orbit coupling, in the projected form, by second variation, summed by tetrahedra", "program": "dft", "known_error": "On 20 ferromagnetic metals in our tests, given their measured structures and orders, it had the measured easy direction for 16 and the anisotropy constant within a factor of two for 10, but another order can reverse its sign. r²SCAN has no unique form for spins that can tilt. On 60 random magnets with small cells, in the DFT code but with smearing, older PAW data and coarser k-meshes, the spin–orbit part in its multicollinear form, which we trust less, differed from the projected form's by a median of 21%, and had the other sign for 6. In the projected form, second variation came within 10% of self-consistent runs for 56 of the 58 of those that had both."}, "notes": ["The anisotropy is for 0 K, and includes the dipolar energy. We haven't tested the orbital moments against measurements.", "An element's sites are numbered as they come in the structure.", "The remaining notes are on the crystal's structure and ground state.", "r²SCAN can give a metal moments that are too large, or that the real one lacks, and can choose the wrong order."], "caution": "Some of these results are doubtful; see the notes after them.", "structure": {"cell": {"a": 3.581, "c": 8.868}, "sites": [["Y", "1a", 0, 0, 0], ["Mn", "1d", 0.5, 0.5, 0.5], ["Au", "2g", 0, 0, 0.3454], ["Au", "2h", 0.5, 0.5, 0.1813]], "relaxed_in": "r²SCAN", "starting_structure": "a calculated one from the Open Quantum Materials Database"}, "values": {"anisotropy_constant_MJ_per_m3": -0.11, "anisotropy_energy_meV_per_magnetic_atom": -0.075, "easy_plane_at_right_angles_to": "c", "direction_is_clear_of_the_k_point_error": true, "orbital_moments_μB": {"spins along c": {"Y": -0.001, "Mn": 0.007, "Au1": 0.014}, "spins along a": {"Y": 0.017, "Mn": -0.005, "Au1": 0.018}}}, "ground_state": {"method": "r²SCAN", "program": "dft", "energy_above_hull_meV_per_atom": 55, "magnetic_order": "antiferromagnetic"}, "notes_on_the_results": {"notes": ["In the calculated order, spins are parallel out to 8.01 Å, and opposed in half of the Mn–Mn pairs at 8.87 Å and in half at 9.56 Å. The real crystal's pattern can be another.", "Spin–orbit coupling is added to the collinear state by second variation. In r²SCAN the spin moments within atomic spheres are Y ±0.05 and 0.00; Mn ±4.27 μB.", "The spins lie in the plane at right angles to c. Along c they cost 0.075 meV per magnetic atom more, so K = −0.106 MJ/m³, to within about 0.034 from the k-points and how they are summed.", "In meV per magnetic atom, the energy along a less that along c is made of +0.038 from spin–orbit coupling in second variation with smearing, +0.030 from removing the smearing and −0.144 from the dipolar fields between the atoms (without a sample's shape). Half the change in each element's spin–orbit energy is Y −0.071, Mn +0.263, Au −0.055. That splits what two elements cause together equally between them, and would add up to the first part if second order were exact. Here the shares add up to +0.136, which is far from it, so they are at best a rough guide to which element causes the anisotropy.", "Orbital moments are means over a site's atoms, projected on orthogonalised (Löwdin) atomic orbitals, in second variation, and positive where parallel to the atom's spin.", "The elements' parts nearly cancel, so second variation may be far off a self-consistent result.", "The dipolar part is summed over the spin density of the run without spin–orbit coupling. It leaves out each atom's field on itself, taking an atom to be all the points that lie nearest to it.", "In its projected form, r²SCAN sees the spin density only along the direction that is being tested, so a tilt of the spins away from that direction has no exchange field.", "By the DFT code's own check, second variation's spin–orbit part may be off even in sign, through terms of higher order in the coupling or too coarse a k-mesh.", "The finest k-mesh has 1,296 points. The directions' energies are summed on it by tetrahedra, which have no smearing but converge more slowly with the k-mesh. The density, the spin and orbital moments and the elements' shares have a Gaussian smearing of 0.1 eV. The PAW data and the cutoff, of 528 eV, are the defaults of the DFT code.", "The remaining notes are on the crystal's structure and ground state.", "In its magnetic order, a distortion shifts atoms by up to 0.01 Å, which is averaged out in the structure that is given."]}, "run_times": {"this_property": ["r²SCAN single point (24 atoms, 162 k-points, spin-polarised): 36 s on 16 vCPUs (Intel Xeon).", "NumPy and SciPy, dipolar sum over the spin density: 12 s on 16 vCPUs (Intel Xeon).", "r²SCAN single point with force-theorem magnetic anisotropy, continued from the converged state, 2 runs (24 atoms, 162 k-points, spin-polarised): 2.0 min and 5.8 min (1,296-point k-mesh for the non-self-consistent bands) on 16 vCPUs (Intel Xeon).", "Together these used 2.3 vCPU-hours."]}}